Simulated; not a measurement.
{"title": "Electromigration: the electrons' wind on Si as it jumps into a vacancy of RhSi", "method": "Plane-wave PAW DFT, at 570 eV with a Fermi–Dirac smearing of 0.1 eV and no spin–orbit coupling, in a cell of 128 sites at the cold lattice. r²SCAN relaxed this named jump's ends, from shaken starts, and its path, by a nudged elastic band of five images that also tried three routes to the side, and searched its start and top for lower electronic states. Other routes through the crystal weren't searched here. On a spline through that band, and with no further relaxation, 13 images gave self-consistent Hamiltonians on 4×4×4 k-points, which the program projected on s, p and d orbitals on 2×2×2. The highest energy is that of a parabola through the top three. The wind is from our own script, and not from that program. It sets each Hamiltonian into the infinite crystal, solves for the scattered waves at the Fermi level (broadened by 0.06 eV) to all orders, fills them as a current would with one relaxation time for all, and sums their work on the atom and its yielding neighbours. Between images it interpolates the Hamiltonians by a cubic, and takes more points of that wherever the force peaks. PBEsol, RPBE and LAK take the same path, scaled to each one's own volume of the crystal, and start from the same spin state. This is a jump in the bulk, whereas atoms in a thin line mostly move along its boundaries and faces. LAK's energies aren't given.", "our tests": "From cells of 64 sites to ones of 108 or 125, r²SCAN's K changed by 1 to 11% for the own atoms of Al, Cu and Mo, by 9 µΩ·cm (over half of a value near zero) for Rh's, and by 40% for Ni in NiAl. From about 100 sites to twice as many, it changed by 7% for that jump and by 4% for one of Al in CuAl2. Twice as many images changed it by 2% or less for Mn in Cu and Nb in Al3Nb, by 3 and 12 µΩ·cm (17% and nearly all, of values near zero) for Ir in IrAl and Rh in RhSi, and by 6 to 48% for Co in Cu, Rh, Ir, W and Co2Si, whose electronic state seems to switch on the way. A band of 11 images changed it by at most 5% in five crooked jumps, and twice the broadening raised Mo's by 11%. On unrelaxed jumps in PBEsol, a rough second route through the program's own linear response gave the force at the top within about 15% in Cu and Al and 35% in Mo. The single relaxation time is untested, and matters most where electrons and holes nearly cancel.", "lab check": "This method missed its lab check. Against 14 firmly measured effective charges times resistivities, nearly all in noble or simple metals, the main method had the wrong sign in 1 (sodium, whose cold cell distorted), and erred by a factor of 1.7 on average, with a wrong sign counted as tenfold. Against 14 less certain ones it had the wrong sign in 4, and the factor was 3.3. In transition metals its sign was wrong in 3 of 4. Most measurements include the direct force, and laboratories differ severalfold. We found none for Ru, Mo, Rh, Ir, W or a compound.", "host": {"formula": "RhSi", "structure": "MnP type", "space group": "Pnma (62)", "a, b and c in r²SCAN, Å": [5.545, 3.095, 6.372]}, "jump": {"sites": "from the Si site to another", "length, Å": 3.62, "in units of a, b and c": [0.13, -0.5, -0.5], "its path, in r²SCAN": "With its copies this jump leads only within layers. By itself it then carries matter only that way, so K along the jump needn't be that of the drift. The path bends 0.7 Å off the straight line."}, "result": {"about": "K is the current's work over the whole jump, divided by the jump's length, the charge e and the current density. It's negative where the atom is pushed along the electrons' flow, towards the anode, and K over the metal's resistivity is the wind's part of this jump's effective charge Z*. The field's direct force isn't in it. An element's measured Z* combines all the jumps that carry it through the crystal, and a solute's also has the flow of vacancies around it.", "the wind's coefficient K, in µΩ·cm, for a current along the jump": {"r²SCAN": 566, "PBEsol": 524, "RPBE": 529, "LAK": 606}, "K with the Fermi level 0.05 eV lower and higher, in r²SCAN": [640, 461], "direction": "As calculated, with the current along the jump, the wind pushes it against the electrons' flow in each method, and their range is 15% of their mean. K's real sign may be the opposite, since this method often had the wrong sign against the few, uncertain measurements in transition metals. This record's doubts may reach the sign too.", "K for other currents, over the jump's length in their direction, in r²SCAN": {"along b": 48, "along c": 632}, "the size of its mean force at 10 MA/cm², in r²SCAN, eV/µm": 0.57, "the highest energy over the start, with no current, eV": {"r²SCAN": 1.68, "PBEsol": 1.74, "RPBE": 1.57}, "rates": {"about": "The common logarithm of (kT/h) exp(−E/kT), per second, for this jump once the vacancy is there, with the highest energy as E. The prefactor is assumed, so it may be a power of ten or two off. In our tests, larger cells changed such barriers by up to 7%, or by up to about 2.5 powers of ten at 105 °C.", "105 °C": {"r²SCAN": -9.5, "PBEsol": -10.3, "RPBE": -8.0}, "400 °C": {"r²SCAN": 0.6, "PBEsol": 0.1, "RPBE": 1.4}}}, "along the path, in r²SCAN": {"the atom's progress along the jump at each image, Å": [0.01, 0.22, 0.47, 0.78, 1.13, 1.48, 1.8, 2.07, 2.35, 2.68, 3.02, 3.31, 3.59], "energy at each image, eV": [0.0, 0.23, 0.71, 1.27, 1.6, 1.65, 1.66, 1.54, 1.35, 1.26, 0.93, 0.35, 0.0], "K in each stretch between images, µΩ·cm": [424, 358, 348, 770, 610, 869, 1569, 806, 266, 324, 358, 169], "its nearest atoms in r²SCAN, Å": {"at the start": ["1 Rh at 2.39", "2 Rh at 2.42", "2 Rh at 2.46", "1 Rh at 2.49", "1 Si at 2.65", "1 Si at 2.68"], "at the top": ["1 Rh at 2.23", "1 Rh at 2.31", "1 Rh at 2.35", "1 Si at 2.40", "1 Rh at 2.44", "1 Rh at 2.54", "1 Si at 2.54"]}, "the whole defect's resistivity, µΩ·cm per at.%": {"by our script, with Ziman's formula, along the jump": {"at the start": 186.0, "at the middle image": 247.0}, "at the start, as a mean over directions": {"by that formula": 290.0, "by the program's own solver, in r²SCAN": 277.0}}}, "doubts": ["Some of these results are doubtful; see the notes after them."], "series": ["The electrons' wind on the host atoms in conductors for wiring"], "structures, in r²SCAN": {"crystal": {"primitive vectors, Å": [[0.0, -3.0947, 0.0], [-5.545, 0.0, 0.0], [0.0, 0.0, -6.3721]], "atoms, Å": ["Si -1.7534 -2.3211 -0.3642", "Si -3.7915 -0.7737 -6.008", "Si -4.5259 -2.3211 -2.8219", "Si -1.0191 -0.7737 -3.5502", "Rh -2.7604 -2.3211 -4.4763", "Rh -2.7846 -0.7737 -1.8959", "Rh -5.5329 -2.3211 -5.0819", "Rh -0.0121 -0.7737 -1.2902"], "supercell, in primitive vectors": [[0, 0, -2], [0, -2, -1], [-4, 0, -1]]}, "the jump's two sites, Å": [[-1.7534, -2.3211, -0.3642], [-1.0191, -3.8684, -3.5502]], "the atom and its nearest at the start, from its first site": ["Si 0.017 -0.027 0.005", "Rh -1.049 -1.55 -1.491", "Rh -1.029 1.506 -1.545", "Rh 1.773 0.037 1.676", "Rh -0.997 -0.007 2.25", "Rh 1.739 1.46 -0.938", "Rh 1.781 -1.549 -0.86", "Si -2.04 -1.549 0.704", "Si -2.03 1.544 0.724", "Si 0.017 -3.072 0.005", "Si 0.005 3.068 -0.014", "Si 0.746 1.446 -3.191", "Si 0.747 -1.549 3.181", "Si 0.723 1.559 3.193", "Si 2.738 -0.102 -2.511", "Si -2.747 -0.015 -2.479", "Si 3.504 -1.549 0.747", "Si 3.508 1.541 0.718", "Rh -0.997 -3.092 2.25", "Rh 1.769 3.096 1.65", "Rh 1.773 -3.136 1.676"], "the atom and its nearest at the top, from its first site": ["Si 0.31 -0.169 -1.843", "Rh -1.132 -1.831 -1.485", "Rh 1.746 -1.728 -0.925", "Rh -1.053 1.723 -1.59", "Si 0.766 1.65 -3.347", "Rh 1.715 1.636 -1.001", "Si 2.774 -0.074 -2.459", "Rh -0.971 0.012 -4.032", "Si -2.744 -0.021 -2.401", "Rh 1.805 -0.057 -4.725", "Si 0.016 -3.144 0.049", "Si -1.994 -1.473 0.693", "Si -1.961 1.453 0.665", "Si 0.004 3.087 0.012", "Rh 1.795 0.008 1.691", "Si 2.769 -3.074 -2.525", "Rh -1.008 -3.223 -4.152", "Si 2.797 3.117 -2.474", "Rh -1.001 3.178 -4.135", "Si 3.482 -1.538 0.73"]}, "notes_on_the_results": {"doubts": ["This crystal has few carriers, and our tests were in good metals, so K may be far off."]}, "run_times": ["r²SCAN relaxation of the perfect crystal (8 atoms): 25 s on 8 vCPUs (AMD EPYC).", "r²SCAN relaxations and nudged elastic band in the DFT code (127 atoms): 6,887 s on 16 vCPUs (AMD EPYC).", "r²SCAN single points along a jump, with their models in local orbitals, in the DFT code (127 atoms): 8,179 s on 32 vCPUs (Intel Xeon).", "PBEsol stresses of the perfect crystal, for its volume, in the DFT code (8 atoms): 35 s on 8 vCPUs (AMD EPYC).", "PBEsol single points along a jump, with their models in local orbitals, in the DFT code (127 atoms): 4,741 s on 32 vCPUs (Intel Xeon).", "RPBE stresses of the perfect crystal, for its volume, in the DFT code (8 atoms): 33 s on 8 vCPUs (AMD EPYC).", "RPBE single points along a jump, with their models in local orbitals, in the DFT code (127 atoms): 9,800 s on 32 vCPUs (Intel Xeon).", "LAK stresses of the perfect crystal, for its volume, in the DFT code (8 atoms): 53 s on 8 vCPUs (AMD EPYC).", "LAK single points along a jump, with their models in local orbitals, in the DFT code (127 atoms): 4,432 s on 32 vCPUs (AMD EPYC).", "r²SCAN residual resistivity in the DFT code (127 atoms): 598 s on 16 vCPUs (AMD EPYC)."]}